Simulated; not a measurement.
{"material": "amorphous SiO₂/largely crystalline HfO₂ with an oxide layer of Pb", "family": "dipole layers between amorphous silica and largely crystalline hafnia", "design": {"dopant": "Pb", "codopant": null, "share": 50}, "added_cations_1e14_per_cm2": {"Pb": 7.26}, "method": "Learned potentials made this structure. NEP89 quenched the two films, and PET-MAD relaxed them, and then, with every mass set to 25 u, melted the middle of the stack at 5000 K, held it at 3200 K for 4.5 ps, cooled it to 1400 K in 9 ps and then to 100 K, and relaxed it. r²SCAN at 500 eV (PAW, Γ point, dipole correction) then relaxed it for up to 12 steps, towards 0.12 eV/Å. Atoms tagged 0 stayed where the potentials put them, and those tagged 2 moved as one body. The undoped stacks' and crystalline oxides' values were calculated beforehand in the DFT code, with the same PAW files. A threshold shift is the vacuum step of a blank, which is the same stack with a layer of HfO₂, less this stack's.", "check_against_measurements": "This method missed its check: for six elements, differences between mean shifts were 0.32 V off, where 0.25 was allowed and predicting no change gives 0.44. That supports a large change's direction, and not its size. The other quantities are unchecked. No measured shift was compared for Pb.", "limits": "There is no silicon channel, gate metal or fixed charge, and the layer was put at the interface by hand. The potentials have no explicit long-range electrostatics. PET-MAD's energies favour large dipoles more than r²SCAN's do, so it probably exaggerates differences between layers. The slab's free faces can set its gap. The melt's height is fixed by an assumed volume for each oxide, which the added thickness mostly repeats.", "note": "This is one small glass. Its step scatters from glass to glass by 0.6 to 1.2 V, depending on the layer, so only the mean of many is a prediction. A state's shares are as the DFT code divides it among the atoms, and another division would give other shares.", "zero_of_the_shifts": "The blank only adds HfO₂ to HfO₂, which should shift nothing, yet its vacuum step lies 0.26 ± 0.05 V from that of the stack with no layer, for an unknown cause. So the zero of these shifts is unsure by about that much, and those from the blank were mostly more negative than the measured ones.", "threshold_shift_of_all_cells_V": {"mean": -0.876, "standard_error": 0.071, "cells": 128, "mean_from_the_stack_with_no_layer": -0.611}, "r2SCAN": {"vacuum_step_hafnia_less_silica_eV": -0.325, "slab_gap_eV": 3.405, "highest_filled_state_shares": {"Si": 0.0, "O": 0.72, "Hf": 0.04, "Pb": 0.24}, "lowest_empty_state_shares": {"Si": 0.01, "O": 0.37, "Hf": 0.04, "Pb": 0.58}, "threshold_shift_V": -1.203, "largest_force_left_eV_per_angstrom": 0.075, "dopants": {"Pb": {"effective_coordination_number": 3.6, "oxygen_bond_angstrom": 2.344, "share_of_its_oxygens_on_Si": 0.29, "share_of_its_oxygens_on_Hf": 0.79}}, "Si_O_Si_bridges": 45, "oxygens_on_one_Si": 6, "O_O_bonds": 0}, "structure_from_the_learned_potentials": {"cell_angstrom": [10.5, 10.5, 30.0], "elements": "Si O O O O O O O O O Si O Si O O Si Si Si O O O O Si O O O O O Si O O Si O O O Si Si O O O O O O O O Si O Si O O Si Si Si O Si Si Si Si O O Si O O Si O O O Si O O Si O O O Hf Hf Hf O O Hf Hf O O O O Hf O O O Hf O O Hf O O O Hf O O Hf Hf Hf O Hf O O O O Hf O Hf O O O Hf Hf O O O O Hf O Hf O Hf O O O O Hf O O O O O O O Hf O O O O Hf Hf Pb O O Pb O O O Pb O Pb O Pb O Pb Pb Pb", "tags": "1011111110001011000010010010010011111100010010001011111110001100110001112112111111112222111212121212212112212222211121222121221212221121112112221111111111111111", "positions_angstrom": [[7.455, 5.435, 14.236], [1.604, 3.578, 8.824], [9.016, 1.585, 9.869], [0.378, 2.874, 11.027], [8.096, 5.758, 12.758], [8.118, 9.66, 10.004], [7.364, 0.212, 12.358], [5.541, 5.006, 10.974], [5.545, 9.675, 10.796], [5.848, 6.997, 9.187], [1.526, 3.075, 7.291], [8.261, 9.441, 5.56], [8.721, 0.426, 13.268], [1.726, 1.472, 7.226], [9.888, 7.268, 11.954], [0.79, 6.942, 11.242], [8.939, 3.014, 6.206], [4.393, 4.19, 7.233], [9.164, 0.213, 7.683], [5.529, 4.785, 6.175], [4.048, 1.311, 10.487], [5.599, 0.946, 6.388], [9.341, 0.075, 6.065], [9.948, 0.816, 12.261], [7.541, 5.536, 7.744], [2.897, 3.779, 6.627], [4.853, 2.921, 12.446], [0.413, 10.182, 5.803], [8.28, 0.438, 9.003], [1.864, 7.178, 12.422], [4.138, 5.215, 8.466], [7.196, 8.347, 6.192], [0.903, 5.423, 10.663], [7.31, 8.113, 11.947], [0.788, 0.297, 10.13], [10.316, 1.381, 10.802], [1.511, 9.427, 9.65], [6.075, 4.743, 13.761], [1.435, 9.415, 8.043], [3.192, 10.084, 6.155], [8.231, 4.339, 5.503], [9.031, 9.51, 13.957], [5.116, 2.912, 7.929], [6.744, 0.899, 8.718], [8.267, 6.6, 10.039], [7.1, 5.345, 6.185], [7.702, 2.66, 7.23], [7.386, 6.855, 8.688], [2.974, 9.454, 10.32], [7.171, 6.848, 5.504], [1.425, 3.925, 10.369], [4.789, 5.93, 9.815], [3.548, 2.28, 11.701], [8.678, 1.608, 14.353], [4.302, 10.296, 9.978], [8.364, 6.894, 11.643], [7.071, 9.565, 11.241], [1.708, 10.411, 6.787], [7.702, 8.119, 7.722], [9.097, 1.572, 5.414], [5.084, 4.522, 12.501], [3.762, 5.378, 12.908], [4.488, 10.1, 8.384], [6.295, 1.896, 7.527], [0.858, 8.021, 10.052], [2.598, 1.616, 12.808], [5.653, 8.899, 6.21], [4.717, 10.113, 6.775], [10.487, 3.394, 6.717], [2.852, 3.6, 11.029], [3.462, 6.882, 12.334], [3.716, 6.768, 10.695], [4.753, 5.902, 24.585], [8.743, 2.614, 20.666], [7.68, 7.713, 16.977], [6.192, 9.405, 23.059], [10.252, 2.184, 19.489], [6.39, 5.888, 20.958], [9.162, 6.227, 17.484], [7.589, 0.809, 20.483], [2.829, 7.596, 20.392], [1.571, 7.114, 18.693], [0.494, 3.932, 16.11], [1.421, 9.438, 20.692], [2.311, 5.904, 24.534], [0.942, 2.404, 23.054], [10.004, 9.404, 24.585], [5.077, 0.655, 22.768], [7.504, 4.056, 18.397], [9.08, 4.189, 17.084], [3.986, 0.319, 18.642], [10.326, 7.654, 22.771], [5.334, 9.29, 18.972], [5.078, 7.653, 22.772], [8.933, 9.227, 16.726], [10.327, 4.155, 22.769], [1.687, 2.632, 17.061], [2.311, 2.404, 24.527], [1.142, 5.831, 20.916], [8.858, 4.152, 24.162], [6.195, 2.404, 23.064], [7.4, 4.168, 20.404], [10.004, 5.903, 24.585], [7.73, 7.42, 20.541], [4.044, 7.767, 18.684], [5.077, 4.152, 22.771], [2.353, 0.651, 22.572], [1.136, 1.135, 15.476], [0.943, 5.904, 23.059], [2.312, 9.407, 24.532], [3.605, 4.151, 24.16], [7.562, 2.406, 24.541], [7.605, 4.149, 22.578], [6.045, 8.909, 16.752], [2.605, 4.147, 20.462], [10.378, 6.12, 19.336], [7.605, 0.659, 22.578], [3.678, 2.427, 20.398], [7.604, 7.653, 22.577], [4.752, 9.403, 24.583], [3.605, 0.652, 24.157], [8.833, 5.646, 20.538], [6.192, 5.902, 23.061], [6.31, 2.42, 20.886], [3.606, 7.652, 24.161], [7.562, 9.407, 24.532], [6.698, 9.369, 20.822], [2.355, 4.155, 22.573], [6.639, 0.511, 18.743], [8.857, 7.653, 24.161], [10.006, 2.402, 24.582], [10.326, 0.653, 22.767], [8.334, 4.477, 15.187], [10.426, 4.143, 18.768], [4.753, 2.401, 24.586], [7.181, 6.818, 15.118], [3.991, 9.343, 20.657], [2.795, 0.567, 20.338], [7.562, 5.905, 24.534], [1.138, 2.487, 20.944], [3.676, 5.783, 20.483], [2.355, 7.653, 22.577], [0.942, 9.404, 23.057], [8.858, 0.653, 24.162], [3.172, 6.171, 17.381], [3.434, 2.463, 16.226], [4.238, 7.96, 13.204], [0.244, 9.325, 15.229], [2.612, 4.069, 18.371], [6.838, 7.674, 18.785], [9.46, 2.138, 17.489], [4.936, 2.372, 18.416], [9.49, 7.943, 19.705], [0.297, 9.427, 18.639], [9.378, 0.342, 19.707], [3.285, 0.805, 14.765], [1.506, 1.32, 18.674], [5.951, 8.769, 14.299], [0.118, 2.889, 14.066], [7.791, 0.809, 16.609]]}, "structure_after_r2SCAN": {"cell_angstrom": [10.5, 10.5, 30.0], "elements": "Si O O O O O O O O O Si O Si O O Si Si Si O O O O Si O O O O O Si O O Si O O O Si Si O O O O O O O O Si O Si O O Si Si Si O Si Si Si Si O O Si O O Si O O O Si O O Si O O O Hf Hf Hf O O Hf Hf O O O O Hf O O O Hf O O Hf O O O Hf O O Hf Hf Hf O Hf O O O O Hf O Hf O O O Hf Hf O O O O Hf O Hf O Hf O O O O Hf O O O O O O O Hf O O O O Hf Hf Pb O O Pb O O O Pb O Pb O Pb O Pb Pb Pb", "tags": "1011111110001011000010010010010011111100010010001011111110001100110001112112111111112222111212121212212112212222211121222121221212221121112112221111111111111111", "positions_angstrom": [[7.466, 5.341, 14.108], [1.604, 3.578, 8.824], [9.013, 1.584, 9.86], [0.374, 2.832, 11.011], [8.082, 5.661, 12.622], [8.115, 9.639, 9.971], [7.311, 0.223, 12.267], [5.533, 4.959, 10.926], [5.526, 9.587, 10.764], [5.848, 6.997, 9.187], [1.526, 3.075, 7.291], [8.261, 9.441, 5.56], [8.637, 0.439, 13.215], [1.726, 1.472, 7.226], [9.892, 7.242, 11.973], [0.789, 6.91, 11.245], [8.939, 3.014, 6.206], [4.393, 4.19, 7.233], [9.164, 0.213, 7.683], [5.529, 4.785, 6.175], [4.062, 1.272, 10.448], [5.599, 0.946, 6.388], [9.341, 0.075, 6.065], [9.915, 0.74, 12.23], [7.541, 5.536, 7.744], [2.897, 3.779, 6.627], [4.84, 2.855, 12.402], [0.413, 10.182, 5.803], [8.28, 0.438, 9.003], [1.874, 7.139, 12.414], [4.138, 5.215, 8.466], [7.196, 8.347, 6.192], [0.892, 5.39, 10.669], [7.326, 8.083, 11.906], [0.779, 0.274, 10.109], [10.305, 1.342, 10.796], [1.498, 9.398, 9.65], [6.069, 4.665, 13.686], [1.435, 9.415, 8.043], [3.192, 10.084, 6.155], [8.231, 4.339, 5.503], [8.868, 9.538, 13.961], [5.116, 2.912, 7.929], [6.744, 0.899, 8.718], [8.309, 6.601, 9.998], [7.1, 5.345, 6.185], [7.702, 2.66, 7.23], [7.386, 6.855, 8.688], [2.96, 9.417, 10.316], [7.171, 6.848, 5.504], [1.419, 3.893, 10.375], [4.792, 5.92, 9.805], [3.538, 2.218, 11.666], [8.567, 1.667, 14.233], [4.294, 10.25, 9.975], [8.376, 6.871, 11.605], [7.057, 9.529, 11.202], [1.708, 10.411, 6.787], [7.702, 8.119, 7.722], [9.097, 1.572, 5.414], [5.069, 4.453, 12.441], [3.751, 5.312, 12.848], [4.488, 10.1, 8.384], [6.295, 1.896, 7.527], [0.844, 7.991, 10.051], [2.571, 1.518, 12.725], [5.653, 8.899, 6.21], [4.717, 10.113, 6.775], [10.487, 3.394, 6.717], [2.846, 3.546, 11.01], [3.471, 6.831, 12.315], [3.712, 6.748, 10.675], [4.679, 5.562, 24.409], [8.671, 2.295, 20.5], [7.659, 7.466, 16.866], [6.118, 9.066, 22.883], [10.176, 1.891, 19.329], [6.31, 5.549, 20.776], [9.081, 5.955, 17.343], [7.523, 0.485, 20.314], [2.763, 7.286, 20.231], [1.492, 6.809, 18.54], [0.434, 3.73, 15.993], [1.347, 9.107, 20.521], [2.237, 5.564, 24.358], [0.867, 2.065, 22.878], [9.929, 9.064, 24.409], [5.003, 0.315, 22.592], [7.422, 3.709, 18.209], [9.002, 3.933, 16.938], [3.902, 0.004, 18.458], [10.252, 7.315, 22.595], [5.255, 8.979, 18.797], [5.004, 7.314, 22.596], [8.859, 9.017, 16.656], [10.253, 3.815, 22.593], [1.568, 2.341, 16.902], [2.237, 2.065, 24.351], [1.065, 5.491, 20.746], [8.783, 3.813, 23.986], [6.12, 2.064, 22.888], [7.325, 3.838, 20.234], [9.929, 5.564, 24.409], [7.634, 7.09, 20.371], [3.963, 7.45, 18.505], [5.003, 3.813, 22.595], [2.279, 0.312, 22.396], [0.99, 0.903, 15.3], [0.868, 5.565, 22.883], [2.237, 9.068, 24.356], [3.531, 3.812, 23.984], [7.488, 2.067, 24.365], [7.531, 3.81, 22.402], [5.968, 8.643, 16.63], [2.538, 3.828, 20.305], [10.297, 5.82, 19.196], [7.531, 0.32, 22.402], [3.609, 2.102, 20.24], [7.53, 7.314, 22.401], [4.678, 9.064, 24.407], [3.531, 0.313, 23.981], [8.747, 5.325, 20.364], [6.117, 5.563, 22.885], [6.242, 2.091, 20.699], [3.532, 7.313, 23.985], [7.488, 9.068, 24.356], [6.623, 9.043, 20.642], [2.281, 3.816, 22.397], [6.573, 0.202, 18.572], [8.782, 7.314, 23.985], [9.931, 2.063, 24.406], [10.252, 0.314, 22.591], [8.353, 4.365, 15.022], [10.325, 3.853, 18.612], [4.678, 2.062, 24.41], [7.215, 6.722, 14.967], [3.92, 9.03, 20.486], [2.717, 0.258, 20.164], [7.488, 5.565, 24.358], [1.07, 2.152, 20.769], [3.6, 5.467, 20.313], [2.28, 7.314, 22.401], [0.868, 9.064, 22.881], [8.783, 0.314, 23.986], [3.066, 5.86, 17.221], [3.31, 2.169, 16.062], [4.27, 7.876, 13.187], [0.161, 9.179, 15.108], [2.508, 3.742, 18.223], [6.738, 7.341, 18.617], [9.443, 1.864, 17.298], [4.838, 2.065, 18.23], [9.392, 7.641, 19.536], [0.235, 9.12, 18.482], [9.305, 0.047, 19.509], [3.141, 0.527, 14.612], [1.429, 1.009, 18.496], [5.947, 8.76, 14.299], [0.014, 2.873, 13.937], [7.734, 0.573, 16.501]]}, "run_times": ["melt and quench of 2 cells with the learned potential PET-MAD, 64 runs (160 atoms): 1,930 to 5,071 s each on 4 vCPUs (AMD EPYC, Intel Xeon).", "r²SCAN relaxation, 128 runs (160 atoms): 90 to 915 s each on 16 vCPUs (AMD EPYC, Intel Xeon).", "HSE06 single point, 4 runs (160 atoms): 415 to 471 s each on 16 vCPUs (AMD EPYC)."]}